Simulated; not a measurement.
{"formula": "CrSnF4", "space_group": "I4_1md", "property": "orbital make-up of the electronic states", "method": {"name": "r²SCAN+U (U = 1 eV on Cr), with Löwdin's projections of the states", "program": "our DFT code", "known_error": "In our tests on eleven compounds of Cr to Ni, VASP's U, which acts on other orbitals than our DFT code's, gave the d states 1 to 9 points more of the valence edge, in one made the lowest empty state another band's, and moved the d states' centre up by up to 0.4 eV and the anion's p down by up to 0.6 in the five where those were compared, while another choice of orbitals often changes a share by 10 to 60% of itself."}, "notes": ["Our DFT code projects the states on free atoms' orbitals, made orthogonal by Löwdin's method, and our own script averages over energy, so counts and shares are approximate.", "A shell's centre is the mean energy of the middle 80% of its filled states, over all its element's atoms, and its marks are the means around their 10% and 90% points. Its count includes its share of the bonds, so a formally empty shell has one too.", "What a shell has below the lowest energy that is counted, as in the 2s bands of N, O and F, is left out, so its count can be short.", "Energies are from the valence-band top, and states are counted down to −12 eV, or −17 for Sn 5s. A shell may have gaps between its marks, so its centre is a mean and needn't be a level. Weight in a distant band can pull a mark far out, and the centre too.", "The U lowers the filled states of the shell that it acts on and raises the empty ones, so these figures depend on its size.", "The shares of the highest filled and the lowest empty state are means over any states that are degenerate with them. Those within 0.3 eV can differ, since a flatter band nearby can outweigh that state.", "The rest of the states lies in shells that aren't named, such as most elements' outer s, or in no orbital, as between the atoms. Most metals' empty p shells aren't projected on, so their neighbours' counts and shares take in part of that weight.", "These states are calculated without spin–orbit coupling, which would split Sn 5p.", "The remaining notes are on the crystal's structure and ground state.", "In our tests on five chlorides and bromides, the gap in r²SCAN with a U was up to 1.5 eV too narrow. We have tested no fluoride, whose gap may be several eV too narrow.", "r²SCAN+U can choose the wrong magnetic order, or give one to a crystal that really has none."], "caution": "The crystal's structure or ground state is in some doubt; see the notes after the results.", "values": {"filled_shells": {"Cr 3d": {"electrons_per_atom": 4.3, "centre_eV": -1.63, "lower_mark_eV": -6.2, "upper_mark_eV": -0.1}, "Sn 5s": {"electrons_per_atom": 1.8, "centre_eV": -5.05, "lower_mark_eV": -9.3, "upper_mark_eV": -1.9}, "Sn 5p": {"electrons_per_atom": 0.7, "centre_eV": -6.38, "lower_mark_eV": -7.7, "upper_mark_eV": -2.4}, "F 2p": {"electrons_per_atom": 5.6, "centre_eV": -6.05, "lower_mark_eV": -7.6, "upper_mark_eV": -4.5}}, "shares_within_0.3_eV_of_the_valence_band_top_percent": {"Cr 3d": 82, "F 2p": 10, "Sn 5p": 2, "Sn 5s": 1, "the rest": 5}, "shares_within_0.3_eV_of_the_conduction_band_bottom_percent": {"Cr 3d": 77, "F 2p": 8, "Sn 5p": 4, "Sn 5s": 1, "the rest": 9}, "shares_of_the_highest_filled_state_percent": {"Cr 3d": 83, "F 2p": 12, "Sn 5p": 1, "the rest": 4}, "shares_of_the_lowest_empty_state_percent": {"Cr 3d": 83, "F 2p": 6, "Sn 5s": 1, "Sn 5p": 1, "the rest": 9}, "other_spins_edge_below_the_valence_band_top_eV": 1.83, "other_spins_edge_above_the_conduction_band_bottom_eV": 0.73, "top_and_bottom_have_opposite_spins": false}, "structure": {"cell": {"a": 7.194, "c": 7.246}, "sites": [["Cr", "4a", 0, 0, 0], ["Sn", "4a", 0, 0, 0.4953], ["F", "8b", 0, 0.2758, 0.0296], ["F", "8b", 0, 0.3216, 0.4916]], "relaxed_in": "r²SCAN+U (U = 1 eV on Cr)", "starting_structure": "a calculated one from the Alexandria database"}, "ground_state": {"method": "r²SCAN+U", "program": "our DFT code", "energy_above_hull_meV_per_atom": 211, "magnetic_order": "ferromagnetic"}, "notes_on_the_results": {"notes": ["The remaining notes are on the crystal's structure and ground state.", "Another structure of this formula, one from Alexandria in space group C2/c, lies 129 meV per atom below the crystal.", "The electrons with a U may settle in several states, and this is the lowest that a search found in this cell."]}, "run_times": {"this_property": ["Our DFT code, r²SCAN+U single point with density of states (12 atoms, 5×5×5 k-mesh, 11×11×11 k-mesh for the density of states, spin-polarised): 34 s on 16 vCPUs (AMD EPYC)."]}}